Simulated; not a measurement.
{"film": "amorphous In–Ga oxide (In:Ga = 1:5)", "defect": "an oxygen vacancy", "method": "Plane-wave PAW DFT in VASP 6.6.1, with the potentials In_d, Ga_d_GW, Zn, O and H, at 450 eV, in a periodic amorphous cell of about 72 metal atoms, made self-consistent at the one k-point (¼, ¼, ¼). Each run begins with a rough one in PBEsol, which in a charged cell gives a BRMIX warning, as it starts from neutral atoms. Every run is a single point at a structure that r²SCAN relaxed in our DFT code, in a cell that a learned potential had quenched. A defect's structure is a minimum from a search about one site. It needn't be the lowest there, nor its charge the stable one. The cell has one defect for about 100 O, and a uniform background cancels any charge. Its O are matched to the perfect film's by the least movement, which also names any vacant site, and a distance from the defect is from the nearest of that site and its H. r²SCAN and LAK are meta-GGAs, and HSE06 is a screened hybrid. A shift is a core electron's binding energy, as XPS sees it, less its element's mean in the perfect cell. An initial-state shift has no hole, and is that of the depth of r²SCAN's 1s level, for the metals too. A shift with the hole comes from the cost in total energy of taking an electron from one atom's O 1s, In 3d, Ga 2p or Zn 2p shell and out of the cell, while the valence electrons relax, without spin, and the atoms and the other core electrons are held. That cost less the 1s level's depth is set against its mean over eight O, or two atoms of that metal, drawn at random from the perfect cell, and the difference is added to the initial-state shift. A defect's cell is aligned with the perfect one on the levels of the half of the atoms that lie furthest from the defect. The atoms described are any hydroxyl's O, the nearest metal to any H on metal and, where electrons are trapped, the nearby metal or pair of metals whose spheres gain most s electrons in r²SCAN. Beside an H, those must also match the metals that hold the electrons in our DFT code. If that leaves no O or no metal, the most changed one is added, which is that within 4 Å whose 1s level the defect moves most, up or down. In, Ga and Zn count as bonded to O within 2.65, 2.35 and 2.5 Å, and to H within 2.45, 2.2 and 2.25, and H to O within 1.3.", "film's_making": "The film is modelled by 8 cubic, periodic and stoichiometric cells of 180 atoms, with no surface and no hydrogen of their own. A learned potential cooled each from a melt, at 10 K/ps from 1,900 to 700 K, at no pressure. r²SCAN relaxed the cells to zero pressure, though a cube keeps a shear stress of about 1 GPa, and aged them: it put a vacancy (neutral, and +2) or a proton at each O, or a hydride beside each metal atom, relaxed, undid that and relaxed again, and kept any form that was over 0.04 eV lower with no O–O or metal–metal bond. A wider search can still find lower ones. A sputtered or ALD film isn't made so, and its structure may differ.", "known_errors": "An initial-state shift can have the wrong sign beside a defect: in our first 450 or so defects, r²SCAN's hole added 0.4 to 1.0 eV at a hydroxyl, and took 0.3 to 1.0 eV from a metal with trapped electrons, 0.2 ± 0.1 from a hydride's metal and 0.1 ± 0.2 from an O beside a vacancy. Beside a charged defect that was alone, with no free carriers, the shifts would be roughly 0.2 eV higher for each positive charge and lower for each negative one, which can be 100% of them, and that isn't added. The few drawn atoms leave the zero of the shifts with a hole unsure by about 0.04 eV, or 8% of a shift of 0.5 eV. In five defects' cells, a cutoff of 600 eV or four k-points moved r²SCAN's shifts by at most 0.01 eV, or 2% of their mean size. Between gases, such shifts were within about 5% of those of PySCF with all electrons, though each metal had only two or three gases. No larger cell was tried, and no second code has repeated a film.", "lab_check": "Against hydroxyls' measured O 1s shifts in eight crystalline hydroxides and oxyhydroxides, r²SCAN's were 14% (0.16 eV) off on average, mostly too small, which passes our bar of 25%. LAK's and HSE06's were 12% off. In amorphous InGaZnO₄, ZnGa₂O₄ and ZnAl₂O₄, seven separations of O 1s from a metal's line, less the same in that metal's own oxide, were 92% (0.23 eV) off in r²SCAN, which misses that bar, though the sources themselves scatter by 0.1 to 0.3 eV. The shifts of metal–metal bonds in GaSe and InSe had the right sign and were 33% too small, but are too few for a test. No shift at a vacancy or a hydride was checked.", "series": "XPS shifts: oxygen vacancies in amorphous In–Ga oxide (In:Ga = 1:5)", "cell": {"name": "cell 4, site 73", "atoms_with_no_defect": "In12 Ga60 O108", "side_Å": 13.06, "film's_density_g/cm³": 5.5}, "charge": "+2", "metals_about_the_vacant_site_in_the_perfect_film": "Ga3", "atoms_within_4_Å_of_the_defect_or_described_below,_by_their_numbers_in_this_cell,_xyz_in_Å": "the vacant site: 0.00 0.00 0.00; Ga 63: 0.61 -1.11 -0.55; O 118: 0.94 -0.29 1.13; O 135: -0.85 -0.26 -1.40; Ga 69: 1.49 1.51 0.73; Ga 51: -2.29 0.42 -0.46; O 147: 0.82 2.58 -0.63; O 168: -0.18 -2.76 -0.35; O 121: 2.22 -1.15 -1.43; O 114: -1.94 2.20 -0.23; O 80: 3.09 1.11 -0.07; Ga 17: 2.26 -1.41 2.08; Ga 12: 2.78 0.74 -1.93; O 130: -3.27 0.60 1.24; O 73: 1.27 2.32 2.40; O 173: 1.52 0.26 -3.31; O 123: 2.32 -2.85 0.91; In 6: -0.90 3.40 -1.62; O 74: -1.54 -2.68 2.39; Ga 26: -0.96 -3.71 1.01; In 10: -1.48 -0.93 -3.58; O 79: -3.75 -0.15 -1.37; Ga 45: -0.91 -3.39 -1.91", "about_this_form": ["This form is a minimum in r²SCAN, but not in HSE06. Relaxing it in HSE06 in our DFT code led to another structure, with a move of 0.6 Å and a formation energy about 0.1 eV lower. All values here, HSE06's included, are at r²SCAN's structure.", "The film doesn't go back once this defect is undone, so its changes include a lasting rearrangement."], "atoms": [{"line": "O 1s of atom 118", "is": "the most changed O within 4 Å", "neighbours_(and_how_many_O_each_metal_has)": "Ga at 1.90 Å (4 O), Ga at 1.93 Å (4 O), Ga at 1.97 Å (4 O)", "from_the_defect_Å": 1.5, "in_the_perfect_film": "Ga at 1.85 Å (4 O), Ga at 1.99 Å (5 O), In at 2.25 Å (6 O)", "moved_from_there_Å": 1.4, "initial-state_shift_in_r²SCAN_eV": 0.88, "of_which_the_change_from_the_perfect_film_eV": 1.53, "shift_with_the_hole_eV": {"r²SCAN": 0.8, "LAK": 0.83, "HSE06": 0.82}}, {"line": "In 3d of atom 10", "is": "the most changed metal within 4 Å", "neighbours": "O at 2.14, 2.16, 2.18, 2.18, 2.21 and 2.37 Å; nearest metal Ga at 2.97 Å", "from_the_defect_Å": 3.99, "in_the_perfect_film": "O at 2.08, 2.13, 2.13, 2.13, 2.17 and 2.23 Å; nearest metal Ga at 2.86 Å", "moved_from_there_Å": 0.27, "initial-state_shift_in_r²SCAN_eV": 0.18, "of_which_the_change_from_the_perfect_film_eV": 0.84, "shift_with_the_hole_eV": {"r²SCAN": 0.1, "LAK": 0.13, "HSE06": 0.12}}], "other_atoms_within_4_Å": {"columns": "the atom (and its neighbours), its distance from the defect in Å, its initial-state shift in r²SCAN, and the change in that from the perfect film, in eV", "rows": ["Ga 63 (4 O) 1.38 0.26 0.09", "O 135 (InGa2) 1.66 0.29 0.82", "Ga 69 (4 O) 2.24 0.39 0.36", "Ga 51 (4 O) 2.38 0.10 0.36", "O 147 (InGa2) 2.78 -0.24 0.39", "O 168 (Ga3) 2.78 0.60 -0.26", "O 121 (Ga3) 2.88 -0.13 0.09", "O 114 (InGa2) 2.94 -0.41 -0.04", "O 80 (InGa2) 3.28 -0.08 -0.11", "Ga 17 (4 O) 3.38 0.33 0.56", "Ga 12 (5 O) 3.46 -0.14 -0.11", "O 130 (Ga3, was Ga2) 3.55 0.26 1.28", "O 73 (Ga3) 3.57 1.05 0.59", "O 173 (Ga3, was InGa3) 3.65 -0.32 -0.44", "O 123 (Ga3) 3.78 0.10 -0.45", "In 6 (6 O) 3.87 -0.19 0.31", "O 74 (InGa2) 3.91 0.55 0.42", "Ga 26 (4 O) 3.97 0.10 -0.08", "O 79 (Ga3, was Ga2) 4.00 -0.11 0.37", "Ga 45 (4 O) 4.00 0.22 0.02"]}, "initial-state_shifts_in_r²SCAN_of_the_cell's_107_O": {"mean_change_from_the_perfect_film_of_the_13_within_4_Å_eV": 0.32, "greatest_eV": {"here": 1.05, "at_the_same_sites_in_the_perfect_film": 1.01}, "number_over_+0.8_eV": {"here": 8, "at_the_same_sites_in_the_perfect_film": 3}}, "rough_addition_to_the_shifts_beside_the_defect_if_it_were_alone,_with_no_background_or_free_carriers,_as_a_point_charge_in_the_film's_calculated_static_permittivity_eV": 0.43, "mean_seconds_for_one_hole_on_16_vCPUs,_with_the_last_two_starting_from_r²SCAN's_orbitals": {"the start in PBEsol": 342, "r²SCAN": 496, "LAK": 626, "HSE06": 3412}, "run_times": ["r²SCAN ground state, with core levels and field gradients, in VASP, 2 runs (179 to 180 atoms): 605 to 686 s each on 16 vCPUs (Intel Xeon).", "single points with a core hole in r²SCAN, then LAK, then HSE06, in VASP, 2 runs (179 atoms): 3,740 to 6,015 s each on 16 vCPUs (AMD EPYC, Intel Xeon).", "LAK ground state, with core levels and field gradients, in VASP (179 atoms): 778 s on 16 vCPUs (Intel Xeon).", "HSE06 ground state, with core levels and field gradients, in VASP (179 atoms): 3,866 s on 16 vCPUs (AMD EPYC)."]}